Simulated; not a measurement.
{"formula": "Li8NbO6", "space_group": "P-1", "property": "surface energy and band edges", "of": {"face": "(0 0 1)", "termination": "3 Li, with 3 O at 0.60 Å beneath it as cut"}, "method": {"name": "r²SCAN on a slab", "program": "dft"}, "notes": ["The cut breaks 23.6 Li–O (1.99 to 2.05 Å) bonds per nm², for the two new faces together.", "The slab is bare and stoichiometric. A learned potential (PET-OMat) chose its cut and starting positions, from which r²SCAN relaxed it, with its middle held.", "The remaining notes are on the crystal's structure and ground state.", "r²SCAN can choose the wrong magnetic order, or give one to a crystal that really has none."], "caution": "Some of these results are doubtful; see the notes after them.", "structure": {"cell": {"a": 5.332, "b": 5.453, "c": 5.923, "alpha": 91.19, "beta": 115.77, "gamma": 118.99}, "sites": [["Li", "2i", 0.1283, 0.2356, 0.637], ["Li", "2i", 0.263, 0.496, 0.3671], ["Li", "2i", 0.2999, 0.6317, 0.9748], ["Li", "2i", 0.4117, 0.8973, 0.6461], ["Nb", "1a", 0, 0, 0], ["O", "2i", 0.1298, 0.9057, 0.754], ["O", "2i", 0.1564, 0.7628, 0.2437], ["O", "2i", 0.4812, 0.3912, 0.2403]], "relaxed_in": "r²SCAN", "starting_structure": "a calculated one from the Materials Project", "slab": {"atoms": 120, "thickness_A": 20.4, "surface_cell": {"a": 5.33, "b": 9.54, "gamma": 89.7}}}, "values": {"surface_energy_J_per_m2": null, "ionisation_energy_eV": null, "electron_affinity_eV": null}, "ground_state": {"method": "r²SCAN", "program": "dft", "energy_above_hull_meV_per_atom": 57, "magnetic_order": "antiferromagnetic"}, "notes_on_the_results": {"notes": ["The slab, or the cell that it's set against, may not have kept the crystal's state of spins and orbitals, since the slab has under a quarter of that cell's gap. So its figures are unreliable, and none is given as a value.", "The remaining notes are on the crystal's structure and ground state.", "Without a U, the gap in r²SCAN of a compound with moments on an open d shell can be several times too narrow."], "on_the_method": {"known_error": "None applies, since it gives no value."}}, "run_times": {"this_property": ["The learned potential PET-OMat, first guess at the structure, which DFT may not use (30 atoms): 9 s on 4 vCPUs (Intel Xeon).", "The learned potential PET-OMat, screening and relaxations of candidate slabs, 2 runs: 11 min (at most 96 atoms, 8 faces) and 17 min (at most 200 atoms, 10 faces) on 16 vCPUs (AMD EPYC).", "r²SCAN relaxation in a fixed cell (90 atoms, 15 k-points, spin-polarised, cell with vacuum, 10 steps): 3.9 min on 16 vCPUs (Intel Xeon).", "r²SCAN single point, 2 runs (spin-polarised): 20 s (30 atoms, 126 k-points) and 1.8 min (90 atoms, 18 k-points, cell with vacuum) on 16 vCPUs.", "r²SCAN relaxation in a fixed cell (120 atoms, 15 k-points, spin-polarised, cell with vacuum, 5 steps): 2.9 min on 16 vCPUs (Intel Xeon).", "r²SCAN single point, 2 runs (spin-polarised, cell with vacuum): 90 s (90 atoms, 8 k-points) and 3.0 min (120 atoms, 18 k-points) on 16 vCPUs (Intel Xeon).", "r²SCAN single point with band energies, 3 runs (spin-polarised): from 7 s (30 atoms, 30 k-points, bands at 1 k-point) to 6.3 min (120 atoms, 18 k-points, bands at 22 k-points, cell with vacuum) on 16 vCPUs (Intel Xeon), summing to 6.7 min.", "HSE06 single point with band energies (30 atoms, 30 k-points, bands at 2 k-points, spin-polarised): 46 s on 16 vCPUs (AMD EPYC).", "HSE06 single point, with its SCF unconverged (90 atoms, 8 k-points, spin-polarised, cell with vacuum): 17 min on 16 vCPUs (Intel Xeon).", "HSE06 single point, unfinished (90 atoms, 8 k-points, spin-polarised, cell with vacuum): 20 h on 16 vCPUs (Intel Xeon).", "Together these used 338 vCPU-hours."]}}